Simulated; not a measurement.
{"reaction": "GeMe3(OiPr) → GeMe3(OH) + propene", "what": "Loss of an alkene from OiPr in isopropoxytrimethylgermane, in the gas", "ligands": {"Me": "methyl", "OiPr": "isopropoxo", "OH": "hydroxo"}, "about": "Each species is calculated as one uncharged molecule in vacuum, in its lowest form found, whatever its form in a real solid, liquid or vapour. Molecules are chosen to fill series, and some have never been made.", "series": ["Loss of an alkene from OiPr in MMe3(OiPr), in the gas", "Loss of an alkene from X in GeMe3X, in the gas", "Loss of an alkene from OiPr in Ge(OiPr)Z3, in the gas"], "method": {"program": "The DFT code, in Gaussian basis sets, with all electrons and scalar relativity (X2C).", "structures": "Shapes, conformers and spins were searched with the learned potential OrbMol-v2. The lowest few of each spin were then relaxed in PBE0-D3(BJ), which also gave the harmonic vibrations. That used x2c-TZVPPall on C and H, and the energies' basis on other atoms.", "energies": "Single points on those structures, each with a search for lower electronic states, in x2c-TZVPPall (quadruple zeta from K on) with added diffuse functions, and with no counterpoise correction. Open shells are unrestricted, and so is a singlet where that lowers it. Each species has the spin that is lowest in ωB97M-V, which is the main method. ωB97M(2) is a double hybrid.", "CCSD(T)": "On restricted Hartree–Fock orbitals, in x2c-TZVPPall, plus MP2's change on going to x2c-QZVPPall with added diffuse functions. Hf to Hg instead have cc-pwCVTZ-PP and cc-pwCVQZ-PP, with core potentials. The valence is correlated, with any shells just under it, and the rest is frozen. It isn't extrapolated to a complete basis.", "thermal_terms": "An ideal gas at 1 bar, of rigid rotors with PBE0-D3(BJ)'s unscaled harmonic vibrations. The entropy of modes under about 100 cm⁻¹ is damped by Grimme's formula. Only one conformer counts, so entropies and free energies of floppy molecules are rough. All the methods share these terms, and the spin–orbit shift.", "charges_and_bond_orders": "Intrinsic charges and spin populations come from the DFT code's own form of intrinsic atomic orbitals, and bond orders are Wiberg–Mayer indices in similar orbitals.", "spin_orbit_coupling": "Only degenerate radicals' first-order lowering is counted, from their PBE0 orbitals, or for a free atom from the DFT code's built-in PBE atom."}, "check_against_measurements": "This kind of step is unchecked, as the check had no such case. On 16 measured enthalpies of reductive elimination (of H2, CH4, SiH4 or a halogen, mostly from groups 13 and 14), ωB97M-V is off by a mean of 11 kJ/mol (3.7%), and passes the marks that were set beforehand.", "check_of_the_search": "Of 139 random reactions that were searched again, with 2.5 times the effort and other random starts, 0 of 263 species and 2 of 32 saddles came out over 4 kJ/mol lower. The largest fall in a barrier was 41 kJ/mol (13%). The reaction enthalpies moved by a mean of 0.1 kJ/mol (0.04%). That leaves out 1 whose repeat hadn't ended.", "products_less_reactants": {"enthalpy_at_298_K_kJ_per_mol": {"ωB97M-V": 61.8, "PBE0-D3(BJ)": 69.1, "r²SCAN-D4": 64.7, "ωB97M(2)": 63.6, "CCSD(T)": 59.5}, "agreement": "The 5 values agree on its sign. They span 10 kJ/mol, or 16% of ωB97M-V's.", "its_parts_kJ_per_mol": {"ωB97M-V electronic energy": 72.0, "spin–orbit shift": 0.0, "PBE0-D3(BJ) zero-point energy": -12.9, "heating to 298 K": 2.6}, "PBE0-D3(BJ)_entropy_at_298_K_J_per_mol_K": 182, "ωB97M-V_Gibbs_energy_at_1_bar_kJ_per_mol": {"298 K": 8, "500 K": -31, "700 K": -70}, "D3(BJ)_dispersion's_part_of_PBE0's_value_kJ_per_mol": 13.3}, "barrier": {"path": "One step, in the reactant's spin, in which a hydrogen moves from the alkyl group's second carbon to the ligand's donor atom, whose bond to that group breaks. No other mechanism was searched, and one may be faster.", "search": "It's the lowest found in 24 tries with the learned potential OrbMol-v2, refined in PBE0-D3(BJ). Only the potential's own saddle, which lies close by, was followed downhill to both sides.", "check_against_measurements": "This kind of step is unchecked, as the check had no such case. A check on 9 measured activation energies (of β-hydride elimination from alkyls of B, Al and Ga, and of the decay of SiH4, Si2H6 and GeH4) missed its marks, as only 5 gave a saddle in PBE0. With ωB97M-V added for such saddles, 9 of the same cases give one, and ωB97M-V is off by a mean of 10 kJ/mol (6.3%), and most on Si2H6, whose saddle lies under its products. Its changes between like molecules are 83% off, and too few are clear for a verdict.", "from_the_separate_reactants_to_the_saddle_without_tunnelling": {"enthalpy_at_298_K_kJ_per_mol": {"ωB97M-V": 259.3, "PBE0-D3(BJ)": 252.7, "r²SCAN-D4": 238.9, "ωB97M(2)": 259.9, "CCSD(T)": 262.3}, "agreement": "The 5 values agree on its sign. They span 23 kJ/mol, or 9% of ωB97M-V's.", "its_parts_kJ_per_mol": {"ωB97M-V electronic energy": 279.7, "spin–orbit shift": 0.0, "PBE0-D3(BJ) zero-point energy": -21.0, "heating to 298 K": 0.6}, "PBE0-D3(BJ)_entropy_at_298_K_J_per_mol_K": 8, "ωB97M-V_Gibbs_energy_at_1_bar_kJ_per_mol": {"298 K": 257, "500 K": 255, "700 K": 254}, "D3(BJ)_dispersion's_part_of_PBE0's_value_kJ_per_mol": 0.6}, "saddle_in_PBE0-D3(BJ)": {"imaginary_wavenumber_cm⁻¹": 1909, "breaking": [{"bond": "C–H", "length_Å": 1.411, "order": 0.4}, {"bond": "O–C", "length_Å": 1.869, "order": 0.48}], "forming": [{"bond": "O–H", "length_Å": 1.236, "order": 0.4}], "moving_hydrogen's_intrinsic_charge_e": 0.33, "centre's_intrinsic_charge_e": 1.2, "atoms_Å": "Ge 0.000 0.000 0.000; C -0.277 -0.173 1.914; H 0.646 -0.474 2.411; H -0.608 0.779 2.330; H -1.042 -0.924 2.113; C 1.232 1.440 -0.441; H 0.859 2.385 -0.046; H 2.218 1.248 -0.016; H 1.336 1.531 -1.523; C 0.585 -1.685 -0.786; H 1.537 -1.998 -0.355; H 0.714 -1.584 -1.864; H -0.155 -2.464 -0.597; C -2.254 1.985 -2.723; C -1.996 0.530 -2.544; C -3.049 -0.409 -2.412; O -1.581 0.445 -0.724; H -1.401 2.595 -2.430; H -3.126 2.291 -2.145; H -2.465 2.169 -3.781; H -1.040 0.177 -2.920; H -2.502 -0.280 -1.119; H -4.065 -0.037 -2.473; H -2.885 -1.414 -2.783"}}, "rates": {"method": "Transition-state theory for this one path, with no tunnelling or recrossing. It's capped where the step or its reverse would outrun the collisions of hard spheres 5 Å across. It's the forward rate alone, in the high-pressure limit, so a small molecule at a reactor's pressure can be far slower, and a surface far faster. The rates aren't checked against measurements, and an error of 10 kJ/mol changes one 8-fold at 300 °C. The methods share their entropies, whose error can be tenfold too, and isn't in the spread.", "200 °C": {"log10_of_the_rate_per_s": {"ωB97M-V": -15.2, "PBE0-D3(BJ)": -14.5, "r²SCAN-D4": -13.0, "ωB97M(2)": -15.3, "CCSD(T)": -15.5}, "spread_across_methods_in_powers_of_ten": 2.6, "in_ωB97M-V": {"set_by": "the saddle", "ΔH_kJ_per_mol": 260, "log10_of_the_prefactor_of_exp(−ΔH/RT)_per_s": 13.5}}, "300 °C": {"log10_of_the_rate_per_s": {"ωB97M-V": -10.1, "PBE0-D3(BJ)": -9.5, "r²SCAN-D4": -8.3, "ωB97M(2)": -10.2, "CCSD(T)": -10.4}, "spread_across_methods_in_powers_of_ten": 2.1, "in_ωB97M-V": {"set_by": "the saddle", "ΔH_kJ_per_mol": 260, "log10_of_the_prefactor_of_exp(−ΔH/RT)_per_s": 13.6}}, "400 °C": {"log10_of_the_rate_per_s": {"ωB97M-V": -6.5, "PBE0-D3(BJ)": -6.0, "r²SCAN-D4": -5.0, "ωB97M(2)": -6.6, "CCSD(T)": -6.8}, "spread_across_methods_in_powers_of_ten": 1.8, "in_ωB97M-V": {"set_by": "the saddle", "ΔH_kJ_per_mol": 261, "log10_of_the_prefactor_of_exp(−ΔH/RT)_per_s": 13.7}}}, "species": [{"species": "GeMe3(OiPr)", "name": "isopropoxytrimethylgermane", "formula": "C6H16GeO", "spin": "singlet", "starts_relaxed": {"by the learned potential": 32, "by DFT, until clearly higher": 2}, "in_PBE0-D3(BJ)": {"bonds_to_the_centre": [{"ligand": "Me", "count": 1, "distances_Å": {"Ge–C": 1.935}, "bond_order": 0.91, "relaxed_force_constant_N_per_m": 271, "ligand's_intrinsic_charge_e": -0.24}, {"ligand": "Me", "count": 2, "distances_Å": {"Ge–C": 1.946}, "bond_order": 0.88, "relaxed_force_constant_N_per_m": 258, "ligand's_intrinsic_charge_e": -0.26}, {"ligand": "OiPr", "count": 1, "distances_Å": {"Ge–O": 1.789}, "bond_order": 0.76, "relaxed_force_constant_N_per_m": 356, "ligand's_intrinsic_charge_e": -0.45}], "angles_degrees": {"C–Ge–C": [111, 113], "C–Ge–O": [103, 108]}, "centre's_charge_e": {"intrinsic": 1.21, "Bader": 1.83}, "dipole_moment_D": 1.49, "highest_filled_level_eV": -7.13, "orbital_gap_eV": 6.83, "zero_point_energy_kJ_per_mol": 545.8, "entropy_at_298_K_J_per_mol_K": 474, "strongest_harmonic_infrared_bands_[cm⁻¹,km/mol]": [[672, 49], [836, 170], [1021, 107], [1160, 104], [3128, 102]], "atoms_Å": "Ge 0.000 0.000 0.000; C -0.203 -0.059 1.924; H 0.737 -0.336 2.402; H -0.511 0.919 2.293; H -0.964 -0.791 2.195; C 1.267 1.359 -0.579; H 0.993 2.327 -0.159; H 2.276 1.107 -0.249; H 1.273 1.439 -1.667; C 0.439 -1.735 -0.766; H 1.434 -2.050 -0.445; H 0.431 -1.688 -1.855; H -0.285 -2.483 -0.443; C -2.359 2.002 -2.261; C -1.865 0.599 -1.965; C -2.864 -0.459 -2.393; O -1.624 0.480 -0.577; H -1.616 2.741 -1.957; H -3.278 2.194 -1.703; H -2.565 2.132 -3.325; H -0.934 0.440 -2.533; H -3.797 -0.329 -1.841; H -3.079 -0.389 -3.462; H -2.480 -1.458 -2.182"}}, {"species": "GeMe3(OH)", "name": "hydroxytrimethylgermane", "formula": "C3H10GeO", "spin": "singlet", "starts_relaxed": {"by the learned potential": 24, "by DFT, until clearly higher": 2}, "in_PBE0-D3(BJ)": {"bonds_to_the_centre": [{"ligand": "Me", "count": 1, "distances_Å": {"Ge–C": 1.935}, "bond_order": 0.91, "relaxed_force_constant_N_per_m": 272, "ligand's_intrinsic_charge_e": -0.24}, {"ligand": "Me", "count": 2, "distances_Å": {"Ge–C": 1.946}, "bond_order": 0.88, "relaxed_force_constant_N_per_m": 259, "ligand's_intrinsic_charge_e": -0.26}, {"ligand": "OH", "count": 1, "distances_Å": {"Ge–O": 1.794}, "bond_order": 0.78, "relaxed_force_constant_N_per_m": 353, "ligand's_intrinsic_charge_e": -0.46}], "angles_degrees": {"C–Ge–C": [111, 113], "C–Ge–O": [103, 109]}, "centre's_charge_e": {"intrinsic": 1.23, "Bader": 1.83}, "dipole_moment_D": 1.8, "highest_filled_level_eV": -7.71, "orbital_gap_eV": 7.34, "zero_point_energy_kJ_per_mol": 323.6, "entropy_at_298_K_J_per_mol_K": 391, "strongest_harmonic_infrared_bands_[cm⁻¹,km/mol]": [[146, 49], [673, 97], [752, 46], [840, 117], [915, 95]], "atoms_Å": "Ge 0.000 0.000 0.000; C 0.265 0.052 1.916; H -0.623 -0.327 2.423; H 1.116 -0.571 2.190; H 0.453 1.073 2.252; C 1.582 0.554 -0.989; H 1.819 1.598 -0.776; H 1.417 0.453 -2.063; H 2.435 -0.063 -0.708; C -1.564 1.010 -0.565; H -2.453 0.641 -0.053; H -1.439 2.069 -0.331; H -1.716 0.913 -1.641; O -0.295 -1.741 -0.317; H -0.448 -1.933 -1.242"}}, {"species": "propene", "name": "propene", "formula": "C3H6", "smiles": "C=CC", "spin": "singlet"}], "run_times": ["search over shapes, conformers and spins, with the learned potential OrbMol-v2, 3 runs (9 to 24 atoms): 18 to 222 s each on 4 vCPUs (AMD EPYC).", "PBE0-D3(BJ) relaxations and vibrations, in the DFT code (24 atoms): 260 s on 8 vCPUs (AMD EPYC).", "single points in four functionals, with PBE0's charges and bond orders, in the DFT code, 2 runs (24 atoms): 165 to 187 s each on 8 vCPUs (AMD EPYC).", "PBE0-D3(BJ) relaxations and vibrations, in the DFT code, 2 runs (9 to 15 atoms): 12 to 129 s each on 4 vCPUs (AMD EPYC).", "single points in four functionals, with PBE0's charges and bond orders, in the DFT code, 2 runs (9 to 15 atoms): 27 to 105 s each on 4 vCPUs (AMD EPYC).", "CCSD(T) in a triple-zeta basis, and MP2 in a quadruple-zeta one, in the DFT code, 2 runs (24 atoms): 462 to 516 s each on 32 vCPUs (AMD EPYC).", "CCSD(T) in a triple-zeta basis, and MP2 in a quadruple-zeta one, in the DFT code (15 atoms): 53 s on 16 vCPUs (AMD EPYC).", "CCSD(T) in a triple-zeta basis, and MP2 in a quadruple-zeta one, in the DFT code (9 atoms): 7 s on 8 vCPUs (AMD EPYC).", "search for the saddle point, with the learned potential OrbMol-v2 (24 atoms): 514 s on 4 vCPUs (AMD EPYC).", "PBE0-D3(BJ) saddle search and vibrations, in the DFT code (24 atoms): 186 s on 8 vCPUs (AMD EPYC)."]}